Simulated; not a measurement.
{"formula": "BaAg6In6", "space_group": "Immm", "property": "orbital make-up of the electronic states", "method": {"name": "r²SCAN, with Löwdin's projections of the states", "program": "our DFT code", "known_error": "In our tests on 61 crystals, our DFT code and VASP agreed within 0.05 eV on a centre and 1 point on a share nine times in ten, but another choice of orbitals often changes a share by 10 to 60% of itself, and typically moves a centre by 0.1 eV, or by 0.3 for an early metal's d and 0.7 for a metal's p."}, "notes": ["Our DFT code projects the states on free atoms' orbitals, made orthogonal by Löwdin's method, and our own script averages over energy, so counts and shares are approximate.", "A shell's centre is the mean energy of the middle 80% of its filled states, over all its element's atoms, and its marks are the means around their 10% and 90% points. Its count includes its share of the bonds, so a formally empty shell has one too.", "Energies are from the Fermi level, and states are counted down to −12 eV, or −17 for Ba 5p, In 5s and In 5p. A shell may have gaps between its marks, so its centre is a mean and needn't be a level. Weight in a distant band can pull a mark far out, and the centre too.", "Densities of states are of both spins, and are converged to about 5%, except beside narrow peaks and in dips. Those at the Fermi level are averaged over about 0.1 eV, so beside a steep edge they take in its tail.", "The rest of the states lies in shells that aren't named, such as most elements' outer s, or in no orbital, as between the atoms. Most metals' empty p shells aren't projected on, so their neighbours' counts and shares take in part of that weight.", "The empty d shell of Ba is projected on for the shares, and not for the counts.", "The d shell of Ba is wide enough to take in part of the neighbours' states, so its weight at the Fermi level can be too high.", "These states are calculated without spin–orbit coupling, which would split Ba 5p and In 5p."], "values": {"filled_shells": {"Ba 5p": {"electrons_per_atom": 5.9, "centre_eV": -13.63, "lower_mark_eV": -13.7, "upper_mark_eV": -12.8}, "Ag 4d": {"electrons_per_atom": 9.8, "centre_eV": -5.1, "lower_mark_eV": -6.2, "upper_mark_eV": -4.1}, "In 5s": {"electrons_per_atom": 1.3, "centre_eV": -5.35, "lower_mark_eV": -8.5, "upper_mark_eV": -1.4}, "In 5p": {"electrons_per_atom": 2.3, "centre_eV": -3.04, "lower_mark_eV": -7.2, "upper_mark_eV": -0.5}}, "states_at_the_fermi_level_per_eV_per_atom": 0.31, "mean_states_per_eV_per_atom_in_ranges_from_the_fermi_level": {"−1.5 to 0 eV": 0.4, "−0.3 to 0 eV": 0.29, "0 to 0.3 eV": 0.29, "0 to 1.5 eV": 0.3}, "shares_at_the_fermi_level_percent": {"In 5p": 52, "Ba 5d": 17, "In 5s": 10, "Ag 4d": 7, "the rest": 14}, "states_at_the_fermi_level_per_eV_per_atom_of_its_element": {"Ba 5d": 0.67, "Ag 4d": 0.046, "In 5s": 0.068, "In 5p": 0.35}}, "structure": {"cell": {"a": 5.756, "b": 9.925, "c": 10.02}, "sites": [["Ba", "2a", 0, 0, 0], ["Ag", "4h", 0, 0.2689, 0.5], ["Ag", "8k", 0.25, 0.25, 0.25], ["In", "4g", 0, 0.3491, 0], ["In", "4i", 0, 0, 0.3512], ["In", "4j", 0.5, 0, 0.2044]], "relaxed_in": "r²SCAN", "starting_structure": "a calculated one from the Alexandria database"}, "ground_state": {"method": "r²SCAN", "program": "our DFT code", "energy_above_hull_meV_per_atom": 18, "magnetic_order": "none"}, "notes_on_the_results": {"notes": ["Within 1.5 eV of the Fermi level the density of states, per eV and atom and averaged over about 0.1 eV, is highest (0.47) at −1.15 eV. Within 1.5 eV of the Fermi level it is lowest (0.27) at +0.25 eV."]}, "run_times": {"this_property": ["Our DFT code, r²SCAN single point with density of states, 2 runs (13 atoms, 7×7×7 k-mesh, 13×13×13 k-mesh for the density of states): 73 to 77 s each on 16 vCPUs (AMD EPYC).", "Of these, the runs added for the analysis of the shells (methods run: r²SCAN) used 21 vCPU-minutes.", "Of these, the runs added for the analysis of the Fermi level (methods run: r²SCAN) used 19 vCPU-minutes.", "A calculation may also rest on runs that weren't added for it."]}}